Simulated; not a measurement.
{"formula": "NaLiLa2S4", "space_group": "Imma", "property": "band gap", "method": {"name": "HSE06, without phonons or spin–orbit coupling, but for the values that name the coupling", "program": "dft", "known_error": "In our tests on 150 semiconductors to which it gave 1 to 4 eV, HSE06 missed the measured gap by 0.3 eV on average, and was up to about 1 eV too narrow in ionic ones."}, "values": {"band_gap_eV": 3.16, "gap_type": "direct", "valence_top_at": "Γ", "conduction_bottom_at": "Γ", "least_direct_gap_eV": 3.16, "band_gap_with_spin_orbit_eV": 3.13}, "structure": {"cell": {"a": 8.23, "b": 8.284, "c": 11.689}, "sites": [["Na", "4c", 0.25, 0.25, 0.25], ["Li", "4a", 0, 0, 0], ["La", "4b", 0, 0, 0.5], ["La", "4d", 0.25, 0.25, 0.75], ["S", "8h", 0, 0.0068, 0.7479], ["S", "8i", 0.2474, 0.25, 0.5031]], "relaxed_in": "r²SCAN", "starting_structure": "a calculated one from the Alexandria database"}, "ground_state": {"method": "r²SCAN", "program": "dft", "energy_above_hull_meV_per_atom": 50, "band_gap_eV": 2.7, "magnetic_order": "none"}, "notes_on_the_results": {"notes": ["The gap with spin–orbit coupling is HSE06's, less the 0.03 eV that the coupling takes from the gap in r²SCAN on this structure."]}, "run_times": {"this_property": ["HSE06 single point with band energies (16 atoms, 3×3×3 k-mesh, bands at 5 k-points): 11 s on 16 vCPUs (AMD EPYC).", "r²SCAN+SOC single point with band energies (16 atoms, 3×3×3 k-mesh, with a search for the band edges over many further k-points): 7 s on 16 vCPUs (AMD EPYC).", "Together these used 4.8 vCPU-minutes.", "Of these, the runs added for a study of the band edges with spin–orbit coupling (methods run: r²SCAN+SOC) used 1.9 vCPU-minutes.", "A calculation may also rest on runs that weren't added for it."]}}